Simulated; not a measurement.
{"property": "capture of carriers at a defect's level", "host": "monoclinic HfO₂", "formula": "HfO2", "space_group": "P2_1/c", "defect": "Ca on a site of Hf next to Sn on a site of Hf", "symbol": "Ca_Hf–Sn_Hf", "level": "(-1/-2)", "series": ["Capture at the levels of Ca_Hf–Sn_Hf in monoclinic HfO₂", "Capture at the (-1/-2) level of Ca_Hf in monoclinic HfO₂, alone and with a neighbouring defect", "Capture at the (-1/-2) level of Sn_Hf in monoclinic HfO₂, alone and with a neighbouring defect"], "method": "Every value is calculated by DFT, and not measured, in our plane-wave PAW DFT code. Each is under its method's name: the screened hybrid HSE06; DD-r²SCAN, which is r²SCAN with a share of 1/ε∞ = 0.22 of unscreened exact exchange; the middle-range hybrid HISS; or plain r²SCAN, whose gap is too narrow. The cell has 144 sites, on r²SCAN's lattice, with one mean-value k-point and smooth cutoffs centred on 510 eV (HSE06 and HISS) and 540 eV (DD-r²SCAN and r²SCAN). Each charge's start came from a search of many sites, shapes and spins in r²SCAN and HSE06, on an earlier build. HSE06 relaxed those starts. To find two states that a downhill path joins, one charge's structure is then given the other charge and relaxed. Each method relaxed both states at those spins, and followed each along the line through the minima, with closed shells kept unpolarised. Lower electronic states were searched for at both minima's structures, and not at the other points. The points take a looser SCF tolerance than the default, which moved a test's energy by under 0.2 meV. Where the carrier leaves its orbital on the defect, the difference of the two curves is extended as a straight line. Levels have Kumagai and Oba's correction (Phys. Rev. B 89, 195205), and count from that method's own band edges. The ions beyond the cell are added, as a second vibration that a point charge displaces, to the relaxation energies, Huang–Rhys factors, light, barriers and cross-sections. Cross-sections follow Alkauskas, Yan and Van de Walle (Phys. Rev. B 90, 075202), on each method's anharmonic curves. All take HSE06's electron–phonon coupling with the bands within 26 meV of the edge, uncorrected for the cell's charge, and a point charge's Sommerfeld factor at HSE06's harmonic mean mass. That analysis is by our own code. There is no spin–orbit coupling, dispersion term, vibrational entropy or narrowing of the gap by vibrations.", "lab_check": {"result": "This kind missed most of the marks that were set before it was compared with measurements. Only its levels passed. The figures are HSE06's, mostly for Si, Ge and GaN, and no gate oxide or silicon nitride was checked.", "levels": "Passed in HSE06 and DD-r²SCAN, and missed in the other two. 55 of 57 were found, and missed by 0.13 eV on average (10% of the gap), and by up to 0.67. DD-r²SCAN's missed by 0.13, HISS's by 0.18 and r²SCAN's by 0.28. Differences within a host missed by 0.14 eV, which is 90% of their mean size, though those over 0.2 eV had the right sign in 93% of pairs. The only three in oxides (Ga₂O₃ and ZnO) were all about 0.4 eV too shallow (34 to 71% of their depth). HSE06's gaps of GaN and AlN are 8% too narrow, and the other hybrids' 5 to 16% too wide. Oxides' gaps may be further off.", "relaxation_energies": "Missed. 20 were too large by 0.17 eV on average (53% of the measured mean), as an offset and not a factor, and the other hybrids' were larger still. In GaN about 0.07 eV of that comes from how the measured ones are defined. Changes within a host were good to 28%, and those over 0.1 eV had the right sign in 96% of pairs. Ten phonon energies were 37% too low, largely as they leave out the ions beyond the cell.", "light": "Missed. All 16 energies were too low, by 0.45 eV on average (17%; DD-r²SCAN's missed by 12% and HISS's by 11%) and by up to 1.3 in ZnO, though changes over 0.2 eV within a host all had the right sign. Ten widths in GaN were within 11% on average, but their order was unreliable.", "cross_sections": "Missed badly. 30 of 44 got a value. The 16 that release under three times their relaxation energy were off by a median factor of 10, and by up to 10⁵. The other 14 were off by a median factor of about 6,000, and by up to 10¹⁰ or more, nearly all too low, as were all 7 at attractive centres.", "barriers": "Missed. The cross-sections' own had a value for only 11, which missed by 0.02 eV on average, or as much as their size. Of the 16 classical barriers on the curves, 8 were under 0.1 eV, and the rest were 0.12 to 2.3 eV. So a high barrier or a small cross-section here doesn't show that the real capture is slow."}, "known_error": "A random sample, of 69 levels of 25 defects, was repeated in HSE06 in a cell about twice as large, at one k-point. In gaps over 2 eV the levels moved by 0.3% of the gap on average, the relaxation energies by 1.5% of their mean and the barriers by 5% of theirs. In narrower gaps those were 1.3%, 7% and 27%, the last mostly in a few cases. Cross-sections typically moved under twofold, but at worst by over 10⁵ (in Ge). By the later, fuller set of those repeats, about one in nine distances between the minima, and one in seven Huang–Rhys factors, moved by 10% or more. Searching 26 crossings in all coordinates changed their barriers by about 20% of their mean, and lowered 5 by over 0.1 eV. In a small cell, VASP's HSE06 repeated 172 sums of the two relaxation energies to 0.3% of their mean in the wider gaps, and to 0.5% in the narrower. In one more it ended in another electronic state, and was 55% higher. A barrier that rests on an extended curve is rough. Searching 61 defects again, with three times the random moves, found a lower state at 7 of their 183 stable charges (4%).", "definitions": "Q is the mass-weighted distance along the straight line from the higher charge's minimum (x = 0) to the lower's (x = 1). A charge's relaxation energy is its energy at the other's structure above its own minimum. Its phonon energy is from the cell's curvature along Q about that minimum, and its Huang–Rhys factor counts the phonons in its relaxation. A barrier on the curves is the least classical energy at which the two states meet, with the carrier at its band's edge. Tunnelling or a crossing off the line can make a real activation energy far lower, and a repulsive centre's field adds to it. Marcus's is (released − λ)²/4λ, for the mean relaxation energy λ, where the two are within twofold. A capture is inverted if it releases more than the final charge's relaxation energy. Light's energies are vertical ones, between the level and that band's edge. They're given where they lie in the gap and both charges keep the carrier on the defect, and don't show that it glows. A width is at half height, for a Gaussian. It takes one vibration along the line for all those in the cell, and so is narrower than they would give wherever soft and stiff ones both take part. A cross-section is for direct capture by many phonons alone, into one final structure, and is the coefficient over √(3kT/m), with the density-of-states mass. It leaves out capture through excited or hydrogen-like states, other vibrations, Auger capture and light, so a real one can be far larger. The carrier is taken to be in its band, though many oxides trap holes by themselves. A host's atom between the sites, with an empty site beside it, has sometimes just swung aside by about 1 Å, with its bonds whole. A small v is a vacancy.", "notes_with_values_in_HSE06_unless_they_name_another_method": ["In this host HSE06 traps a hole with no defect, about 0.11 eV from its band's edge. So a defect binds one only by as much as its level is deeper than that.", "Some of these results are doubtful; see the notes after them."], "band_gap_eV": {"HSE06": 5.72, "DD-r²SCAN": 6.58, "HISS": 6.58, "r²SCAN": 4.59}, "level_above_valence_band_eV": {"HSE06": 1.13, "DD-r²SCAN": 1.57, "HISS": 1.57, "r²SCAN": 0.46}, "distance_between_the_minima_u½Å": {"HSE06": 3.28, "DD-r²SCAN": 3.28, "HISS": 3.3, "r²SCAN": 3.08}, "longest_move_of_an_atom_Å": {"HSE06": 0.27, "DD-r²SCAN": 0.26, "HISS": 0.26, "r²SCAN": 0.25}, "part_of_each_relaxation_energy_from_ions_beyond_the_cell_eV": 0.28, "states": [{"charge": -1, "net_spin_μB": 1, "structure_in_HSE06": "One Ca lies on a 7-fold site of Hf, with 7 O at 2.18 to 2.44 Å. One Sn lies on a 7-fold site of Hf, with 6 O at 2.00 to 2.13 Å. Those two atoms are 3.95 Å apart.", "relaxation_is_a_rough_one_from_an_extended_curve_in": "HSE06, DD-r²SCAN and r²SCAN", "relaxation_energy_eV": {"HSE06": 1.22, "DD-r²SCAN": 1.3, "HISS": 1.37, "r²SCAN": 0.88}, "phonon_energy_meV": {"HSE06": 29, "DD-r²SCAN": 30, "HISS": 31, "r²SCAN": 25}, "Huang_Rhys_factor": {"HSE06": 36.0, "DD-r²SCAN": 38.0, "HISS": 38.0, "r²SCAN": 27.0}}, {"charge": -2, "net_spin_μB": 0, "structure_in_HSE06": "One Ca lies on a 7-fold site of Hf, with 7 O at 2.20 to 2.43 Å. One Sn lies on a 7-fold site of Hf, with 6 O at 1.96 to 2.15 Å. Those two atoms are 3.87 Å apart.", "relaxation_energy_eV": {"HSE06": 1.61, "DD-r²SCAN": 1.66, "HISS": 1.77, "r²SCAN": 1.33}, "phonon_energy_meV": {"HSE06": 32, "DD-r²SCAN": 32, "HISS": 33, "r²SCAN": 30}, "Huang_Rhys_factor": {"HSE06": 45.0, "DD-r²SCAN": 46.0, "HISS": 49.0, "r²SCAN": 38.0}}], "electron_capture": {"reaction": "Ca_Hf–Sn_Hf(-1) + e⁻ → Ca_Hf–Sn_Hf(-2)", "centre": "repulsive", "energy_released_eV": {"HSE06": 4.59, "DD-r²SCAN": 5.01, "HISS": 5.0, "r²SCAN": 4.12}, "Marcus's_barrier_eV": {"HSE06": 1.79, "DD-r²SCAN": 2.11, "HISS": 1.87, "r²SCAN": 2.06}, "emitted_light_eV": {"HSE06": 2.98, "DD-r²SCAN": 3.35, "HISS": 3.23, "r²SCAN": 2.79}, "its_width_at_0_K_eV": {"HSE06": 0.64, "DD-r²SCAN": 0.65, "HISS": 0.68, "r²SCAN": 0.59}, "absorbed_light_that_frees_the_carrier_eV": {"HISS": 6.37}, "direct_multiphonon_cross_section_at_300_K_cm²": {"HSE06": "under 1e-24", "DD-r²SCAN": "under 1e-24", "HISS": "under 1e-24", "r²SCAN": "under 1e-24"}, "in_HSE06": {"coupling_eV_per_u½Å": 0.018, "coupling_taken_at": "Ca_Hf–Sn_Hf(-1)", "Sommerfeld_factor_at_300_K": 0.009}}, "hole_capture": {"reaction": "Ca_Hf–Sn_Hf(-2) + h⁺ → Ca_Hf–Sn_Hf(-1)", "centre": "attractive", "energy_released_eV": {"HSE06": 1.13, "DD-r²SCAN": 1.57, "HISS": 1.57, "r²SCAN": 0.46}, "barrier_rests_on_an_extended_curve_in": "HSE06, DD-r²SCAN, HISS and r²SCAN", "barrier_on_the_curves_eV": {"HSE06": 0.0, "DD-r²SCAN": 0.02, "HISS": 0.01, "r²SCAN": 0.06}, "Marcus's_barrier_eV": {"HSE06": 0.01, "DD-r²SCAN": 0.0, "HISS": 0.0, "r²SCAN": 0.09}, "emitted_light_eV": {"HISS": 0.2}, "absorbed_light_that_frees_the_carrier_eV": {"HSE06": 2.74, "DD-r²SCAN": 3.23, "HISS": 3.35, "r²SCAN": 1.79}, "doubts_on_the_cross_section": "The coupling along the line is very weak, as it is where symmetry forbids it, so other vibrations, or a band just past the edge, may carry the capture. An attractive centre often captures much faster through its hydrogen-like states.", "direct_multiphonon_cross_section_at_300_K_cm²": {"HSE06": 1.1e-15, "DD-r²SCAN": 7.9e-16, "HISS": 9.7e-16, "r²SCAN": 1.6e-16}, "its_range_among_the_hybrids_in_decades": 0.1, "in_HSE06": {"coupling_eV_per_u½Å": 0.001, "coupling_taken_at": "Ca_Hf–Sn_Hf(-1)", "Sommerfeld_factor_at_300_K": 30.0, "coefficient_at_300_K_cm³_per_s": 7.2e-09, "cross_section_cm²": {"150 K": 2.5e-15, "450 K": 6.3e-16}, "its_activation_energy_near_300_K_eV": -0.03}}, "agreement_between_methods": {"the_level_lies": {"in the gap's lower half": "HSE06, DD-r²SCAN, HISS and r²SCAN"}, "the_lower_barrier_on_the_curves_is": {"the hole's": "HSE06, DD-r²SCAN, HISS and r²SCAN"}, "the_electron's_capture_is": {"inverted": "HSE06, DD-r²SCAN, HISS and r²SCAN"}, "the_hole's_capture_is": {"not inverted": "HSE06 and r²SCAN", "inverted": "DD-r²SCAN and HISS"}, "range_of_λ_among_the_hybrids_as_percent_of_its_mean": 11}, "atoms_in_HSE06": {"orbital_that_takes_the_carrier": "By Löwdin's projections at x = 0.5 and one k-point, which can make like atoms differ, it has 42% on O13 (mostly p) and 41% on O1 (mostly p), and 4% on the half of the atoms that is furthest from the defect.", "bonds_and_near_distances_that_change_most_Å_from_-1_to_-2": ["O1–O13 2.16 → 2.51", "O1–Ca1 2.436 → 2.224", "Hf3–O13 2.159 → 2.045", "Hf1–O15 2.092 → 2.192", "O3–Sn1 2.070 → 2.153", "O13–Hf2 2.181 → 2.119", "Hf1–O1 2.098 → 2.038"], "columns": "atom | place at x = 0, in Å from the defect's middle | move to x = 1, in Å | moments at x = 0 and 1, in μB | Bader charges likewise", "nearest_atoms": ["Ca1 | -1.42 1.34 0.30 | -0.02 0.00 0.00 | 0.02 0.00 | 1.60 1.59", "Sn1 | 1.42 -1.34 -0.30 | -0.04 0.09 0.09 | 0.00 0.00 | 2.62 2.61", "O1 | 0.73 0.25 0.68 | -0.26 0.00 -0.03 | 0.47 0.00 | -1.06 -1.34", "O2 | -0.36 -2.24 -0.42 | 0.02 -0.04 -0.02 | 0.00 0.00 | -1.36 -1.36", "O3 | 2.50 -2.76 -1.35 | -0.02 0.03 0.03 | 0.00 0.00 | -1.39 -1.39", "O4 | 2.10 -2.54 1.25 | -0.02 -0.02 0.01 | 0.00 0.00 | -1.38 -1.39", "O5 | 0.64 -0.51 -2.04 | 0.01 -0.02 -0.02 | 0.00 0.00 | -1.36 -1.36", "O6 | 2.97 -0.11 -1.07 | -0.01 0.01 0.01 | 0.00 0.00 | -1.40 -1.40", "O7 | -0.26 3.03 -0.46 | -0.02 0.03 0.01 | 0.00 0.00 | -1.35 -1.35", "O8 | -2.21 -0.15 -1.21 | -0.02 -0.01 -0.01 | 0.00 0.00 | -1.40 -1.40", "O9 | -0.69 2.09 2.33 | 0.01 0.01 0.00 | 0.00 0.00 | -1.35 -1.35", "O10 | -2.64 -0.22 1.55 | -0.03 0.00 0.01 | 0.00 0.00 | -1.40 -1.40", "O11 | -3.13 2.60 1.38 | -0.02 0.01 0.00 | 0.00 0.00 | -1.41 -1.41", "O12 | -2.68 2.53 -1.40 | -0.01 0.01 -0.01 | 0.00 0.00 | -1.40 -1.41", "O13 | 2.64 0.03 1.66 | 0.10 -0.05 0.00 | 0.45 0.00 | -1.10 -1.39", "Hf1 | 0.97 1.04 2.61 | 0.01 -0.07 -0.13 | 0.00 0.00 | 2.75 2.75", "Hf2 | 3.60 1.45 0.31 | 0.01 -0.05 0.04 | 0.00 0.00 | 2.77 2.77", "O14 | -0.20 -0.51 3.22 | -0.01 -0.01 0.01 | 0.00 0.00 | -1.36 -1.36", "Hf3 | 3.21 -1.61 2.95 | 0.01 0.05 -0.02 | 0.01 0.00 | 2.76 2.76", "O15 | 1.67 2.49 3.95 | 0.00 -0.02 -0.03 | 0.00 0.00 | -1.41 -1.41"]}, "curves_in_HSE06": {"columns": "x | Q in u½Å | the cell's energy in eV above its own minimum, of Ca_Hf–Sn_Hf(-1) | of Ca_Hf–Sn_Hf(-2). Brackets mark a point that the curve leaves out, as one charge's electrons are changing their state there or before it, and a dash one that wasn't obtained.", "points": ["-1.40 | -4.57 | 2.624 | (8.057)", "-1.06 | -3.46 | 1.423 | 5.956", "-0.72 | -2.35 | 0.620 | 4.069", "-0.37 | -1.21 | 0.157 | 2.536", "0.00 | 0.00 | 0.000 | 1.323", "0.25 | 0.82 | 0.065 | 0.736", "0.50 | 1.64 | 0.250 | 0.324", "0.75 | 2.46 | 0.533 | 0.081", "1.00 | 3.28 | (0.761) | 0.000", "1.33 | 4.35 | (0.912) | 0.139", "1.68 | 5.52 | (1.368) | 0.601", "2.04 | 6.69 | (2.155) | 1.405", "2.41 | 7.90 | (3.335) | 2.609"]}, "host_crystal": {"primitive_cell_Å": ["5.1136 0.0000 -0.0068", "0.0000 5.1816 0.0000", "-0.8647 0.0000 5.2237"], "supercell_matrix": [[-1, 2, -1], [1, 2, 1], [2, -1, -1]], "nearest_image_Å": 12.4, "means_over_directions_in_r²SCAN": {"optical_permittivity": 4.55, "static_permittivity": 17.6, "mean_longitudinal_optical_phonon_meV": 83}, "masses_of_one_band_and_valley_in_HSE06": {"electron": {"density_of_states": 1.6, "harmonic_mean": 1.3}, "hole": {"density_of_states": 3.1, "harmonic_mean": 2.7}}}, "notes_on_the_results": {"notes_with_values_in_HSE06_unless_they_name_another_method": ["Ca_Hf–Sn_Hf(-1) is never the lowest charge (a negative U), by at least 0.22 eV: 0 and -2 are equal at 1.34 eV from the valence band's edge."]}, "run_times": ["HSE06 relaxation and search for lower electronic states in our DFT code, 3 runs (144 atoms): 29 to 34 s each on one H100.", "HSE06 in our DFT code: both charges' relaxations, the points of both curves, and the searches for lower electronic states (144 atoms): 302 s on one H100.", "HSE06 relaxation of the perfect supercell, and band edges in the primitive cell, in our DFT code (144 atoms): 19 s on one H200.", "HSE06 electron–phonon couplings with the band edges in our DFT code (144 atoms): 191 s on one H100.", "DD-r²SCAN in our DFT code: both charges' relaxations, the points of both curves, and the searches for lower electronic states (144 atoms): 321 s on one H100.", "DD-r²SCAN relaxation of the perfect supercell, and band edges in the primitive cell, in our DFT code (144 atoms): 17 s on one H200.", "HISS in our DFT code: both charges' relaxations, the points of both curves, and the searches for lower electronic states (144 atoms): 346 s on one H100.", "HISS relaxation of the perfect supercell, and band edges in the primitive cell, in our DFT code (144 atoms): 49 s on one H200.", "r²SCAN in our DFT code: both charges' relaxations, the points of both curves, and the searches for lower electronic states (144 atoms): 1,270 s on 32 vCPUs (AMD EPYC 9755).", "r²SCAN relaxation of the perfect supercell, and band edges in the primitive cell, in our DFT code (144 atoms): 20 s on 32 vCPUs (AMD EPYC)."]}